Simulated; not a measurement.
{"formula": "NdCuS2", "space_group": "P2_1/c", "property": "self-trapping of a carrier as a small polaron", "of": {"carrier": "electron"}, "method": {"name": "r²SCAN supercell at one k-point, searched from several distortions in PBEsol, with the carrier's self-interaction avoided by taking its energy from an orbital of the distorted, neutral cell and its forces from a run with a twentieth of it", "program": "VASP 6.6.1, with our DFT code for the permittivities", "known_error": "In 34 cases in oxides and halides, of which only three were free holes, it agreed with measurement on whether a carrier traps itself."}, "notes": ["A starting distortion around a single atom was calculated for Nd and Cu, and for no other element. The 4f shell of Nd is frozen, so the electron can't go into it here. If it does in the real crystal, it is trapped more deeply.", "The remaining notes are on the crystal's structure and ground state.", "Nd is calculated as trivalent, with its 4f electrons held in the core, so their moment and levels are left out. Its PAW file is pslibrary's, regenerated with an added f projector that was set by agreement with VASP.", "r²SCAN puts Cu's and Ag's filled d levels too high, so such a compound's gap is typically 0.6 to 1.1 eV too narrow, and can close."], "caution": "The crystal's structure or ground state is in some doubt; see the notes after the results.", "structure": {"cell": {"a": 6.522, "b": 7.19, "c": 6.863, "beta": 97.74}, "sites": [["Nd", "4e", 0.191, 0.0514, 0.3013], ["Cu", "4e", 0.4232, 0.6594, 0.4465], ["S", "4e", 0.0861, 0.7256, 0.4983], ["S", "4e", 0.4128, 0.1154, 0.7239]], "relaxed_in": "r²SCAN", "starting_structure": "a measured one from the Crystallography Open Database"}, "values": {"trapping_energy_eV": 0.0}, "ground_state": {"method": "r²SCAN", "program": "our DFT code", "energy_above_hull_meV_per_atom": 0, "magnetic_order_without_4f_moments": "none"}, "notes_on_the_results": {"notes": ["The supercell has 48 atoms, and its images lie 9.7 Å apart. In that cell, at one mean-value k-point, away from Γ, VASP relaxed three starting distortions with PBEsol, in which none bound the electron, and then the likeliest of them with r²SCAN. In r²SCAN, at that k-point, the undistorted cell's lowest empty orbital is 59% on Nd, 25% on Cu and 16% on S, counting only what lies within spheres about the atoms, which would miss much of it if it is s-like.", "No self-trapped electron was found. From the likeliest starting structure it spread too far to count as localised in both functionals, even when the forces that it exerts on the atoms were artificially increased. So the trapping energy is given as 0. A large polaron, wider than the cell, isn't ruled out.", "The remaining notes are on the crystal's structure and ground state.", "Learned potentials relaxed some other structures of this formula and put them higher, and DFT didn't calculate them, so one may still be lower."]}, "run_times": {"this_property": ["Our DFT code, r²SCAN single point (16 atoms, 36 k-points): 8 s on 4 vCPUs (AMD EPYC 9R45).", "Our DFT code, r²SCAN DFPT Γ-point phonons, permittivity and Born charges with their ground state (16 atoms, 90 k-points, 384-point k-mesh for the field's response in a reduced basis): 13 min on 16 vCPUs (AMD EPYC).", "pydefect, finite-size charge corrections: 4 s on 4 vCPUs (AMD EPYC)."]}}